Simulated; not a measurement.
{"formula": "BiMnO3", "space_group": "C2/c", "property": "the optical frequencies, with the atoms that move in each", "method": {"name": "lattice dynamics at Γ, starting from the crystal as relaxed in r²SCAN+U (U = 1.7 eV on Mn)", "program": "our DFT code", "run_in": "r²SCAN+U", "as_run": ["Our DFT code calculated the vibrations at Γ from displacements in r²SCAN+U, for the relaxed crystal, in its magnetic order."], "in_general": "The harmonic frequencies at the zone centre of the primitive cell are calculated in the ground state's own method and magnetic order, for a metal or an insulator. They leave out the longitudinal shift, anharmonicity and the rest of the zone, so they can't show that a crystal is stable. Against 15 or more crystals' measurements, r²SCAN's and HSE06's highest frequency was typically 2 or 3% off, more if soft. Our DFT code gives the force constants, or VASP the forces on displaced atoms, from which our own scripts take them. The scripts impose the crystal's symmetry and the acoustic sum rule, and find the modes."}, "notes": ["Our DFT code calculated the vibrations at Γ from displacements in r²SCAN+U, for the relaxed crystal, in its magnetic order."], "structure": {"cell": {"a": 9.582, "b": 5.634, "c": 9.891, "beta": 110.74}, "sites": [["Bi", "8f", 0.1366, 0.2163, 0.626], ["Mn", "4c", 0.25, 0.25, 0], ["Mn", "4e", 0, 0.2131, 0.25], ["O", "8f", 0.0981, 0.173, 0.0813], ["O", "8f", 0.1465, 0.4323, 0.3685], ["O", "8f", 0.147, 0.0455, 0.8358]], "relaxed_in": "r²SCAN+U (U = 1.7 eV on Mn)", "starting_structure": "a calculated one from the Materials Project"}, "values": {"lowest_optical_vibration_at_Γ_in_cm⁻¹": 46, "highest_vibration_at_Γ_without_the_longitudinal_shift_in_cm⁻¹": 588}, "notes_on_the_results": {"notes": ["Optical vibrations at Γ in cm⁻¹, each with the element that has the largest share of its kinetic energy: 46 (78% Bi), 73 (93% Bi), 73 (79% Bi), 74 (86% Bi), 85 (91% Bi), 87 (81% Bi), 88 (58% O), 98 (82% Bi), 99 (96% Bi), 105 (56% O), 106 (96% Bi), 131 (76% O), 139 (37% Mn), 186 (57% O), 192 (64% Mn), 200 (64% O), 211 (50% Mn), 221 (55% O), 222 (58% Mn), 232 (55% Mn), 237 (47% Mn), 240 (57% Mn), 243 (84% O), 275 (53% O), 277 (85% O), 277 (58% Mn), 284 (66% O), 311 (59% O), 317 (52% O), 321 (69% O), 321 (88% O), 341 (89% O), 349 (62% O), 351 (92% O), 352 (74% O), 352 (94% O), 374 (59% O), 374 (86% O), 377 (83% O), 405 (92% O), 407 (94% O), 409 (91% O), 434 (95% O), 438 (99% O), 454 (82% O), 457 (99% O), 465 (78% O), 473 (75% O), 480 (86% O), 509 (97% O), 509 (86% O), 527 (91% O), 554 (88% O), 556 (93% O), 563 (100% O), 585 (89% O), 588 (87% O). In a polar crystal these are the transverse frequencies.", "Each element's frequency in cm⁻¹, if one of its atoms moved in every primitive cell, all in step, with the other atoms held, as a root mean square over sites and directions: Bi 116, Mn 298 and O 391. The root mean square of all the frequencies at Γ, with the three acoustic ones as zero, is 335 cm⁻¹."]}, "run_times": {"this_calculation": ["Our DFT code, r²SCAN+U finite-difference Γ-point phonons with their ground state, 2 runs (20 atoms, spin-polarised): 43 min (160 k-points) and 85 min (640 k-points) on 16 vCPUs."]}}